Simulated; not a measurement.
{"formula": "La6SnBi", "space_group": "P4/mmm", "property": "Mössbauer parameters", "of": {"nucleus": "119Sn"}, "method": {"name": "r²SCAN", "program": "dft", "known_error": "In our tests its isomer shifts missed 27 measured ones by 0.12 mm/s on average, and its splittings were typically a quarter off, and too large for tin(II)."}, "notes": ["The parameters are for atoms at rest. Velocities are for the γ ray of 23.87 keV. The splitting has the sign of eQVzz, for the excited level's tabulated quadrupole moment Q of −132 mb (Stone, IAEA, INDC(NDS)-0833, 2021).", "The isomer shift is against CaSnO₃ or SnO₂, from the density at the nucleus by a straight line that is fitted to the measured shifts of 27 sites. How well it ranks similar crystals hasn't been tested.", "Spin–orbit coupling is left out, which can move the gradients at and beside Sn and Bi. In our tests it moved some heavy elements' by next to nothing, and Bi's in Bi₂Se₃ by over half."], "values": {"sites": {"Sn": {"isomer_shift_mm_per_s": 1.76, "quadrupole_splitting_mm_per_s": 0.02, "Vzz_1e21_V_per_m2": -0.191, "asymmetry": 0, "Vzz_axis": "along c"}}}, "structure": {"cell": {"a": 5.055, "c": 10.117}, "sites": [["La", "1a", 0, 0, 0], ["La", "1b", 0, 0, 0.5], ["La", "4i", 0, 0.5, 0.246], ["Sn", "1c", 0.5, 0.5, 0], ["Bi", "1d", 0.5, 0.5, 0.5]], "relaxed_in": "r²SCAN", "starting_structure": "a calculated one from the Alexandria database"}, "ground_state": {"method": "r²SCAN", "program": "dft", "energy_above_hull_meV_per_atom": 40, "magnetic_order": "none"}, "notes_on_the_results": {"notes": ["By Löwdin's projections, Sn's valence shell holds 1.36 s and 3.04 p electrons, of which the p orbital along the axis of Vzz holds 1.02 electrons, and the two across it 1.01 each on average. These counts move charge from anions to cations, so they compare only between sites with like neighbours, and to about 0.03 electron. In our tests an imbalance of under 0.2 electron followed the gradient poorly. In a few test crystals an s electron was worth about +3.6 mm/s of shift, and a p electron −0.4."]}, "run_times": {"this_property": ["r²SCAN single point with electric field gradients (8 atoms, 1,536 k-points): 16 s on 16 vCPUs (AMD EPYC).", "r²SCAN single point with electric field gradients (8 atoms, 810 k-points): 27 s on 4 vCPUs (AMD EPYC).", "r²SCAN single point (8 atoms, 384 k-points): 26 s on 4 vCPUs (AMD EPYC).", "Together these used 7.8 vCPU-minutes."]}}